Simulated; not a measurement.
{"material": "monolayer MoTe₂ on PtTe", "family": "contacts to monolayer semiconductors", "design": {"channel": "MoTe2", "contact": "PtTe", "face": null}, "system": "monolayer MoTe₂ on PtTe", "channel": "MoTe₂", "contact": "PtTe", "contact_structure": "rhombohedral", "contact_face": "(0001)", "method": "One unstrained sheet on a slab of the contact, relaxed in r²SCAN+rVV10 by our DFT code, with 0.1 eV of Gaussian smearing, from a structure that the learned potential PET-MAD had chosen and relaxed. The free sheet's HSE06 band edges, with spin–orbit shifts from r²SCAN in VASP, are placed by the electrostatic potential at the sheet's innermost atoms. The values are the cells' weighted mean.", "check_against_measurements": {"summary": "Against published spectra of 18 monolayers on clean conductors (such as those of Bruix et al.), hole barriers were 0.20 eV off (root mean square, and 0.64 at worst), and the change from one channel to another 0.13 eV off, while three monolayer transistors' electron barriers (Xing et al. and Liu et al.) were 0.16 to 0.63 eV under the calculated ones. The change from one contact to another is much less sure: in those spectra it was 0.23 eV off, no better than predicting no change (0.20), and in devices, mostly of thicker flakes that were calculated as one sheet, it was 0.34 eV off against 0.42, a gain that rests on one laboratory's series, with only 5 of 14 large calculated changes measured at half their size or more. One more measured contact gave no result, as its relaxation didn't settle. A later comparison, with one spectrum each of MoSSe, WSSe, PtTe₂, phosphorene, arsenene and PbI₂ (such as that of Sakano et al.), was worse: their hole barriers were 0.38 eV off (0.73 for phosphorene), and a change of channel 0.41 eV, against 0.73 for predicting none. Beyond those, only the dichalcogenides of Mo and W, PtSe₂, InSe and GaSe were compared. The other properties, the metallic compounds and most of the other contacts weren't.", "properties": {"electron barrier": {"bar": "missed, with an error of 0.23 eV in a change of contact in spectra, against 0.20 for predicting no change, though it met the bar in devices and, over all the spectra, for a change of channel", "least_change_taken_as_resolved": "0.45 eV"}, "hole barrier": {"bar": "missed, with an error of 0.23 eV in a change of contact in spectra, against 0.20 for predicting no change, though it met the bar in devices and, over all the spectra, for a change of channel", "least_change_taken_as_resolved": "0.45 eV"}}, "failed": {"a barrier's change between two contacts, against spectra": "an error in a change of 0.23 eV, against a bar of 0.40 and 0.20 for predicting no change, though it beat that against devices"}}, "limits": "This is an ideal, clean and static contact to an undoped sheet, unlike a metal that is evaporated straight onto one. The free sheet's edges are moved rigidly, which leaves out the contact's screening of the gap and the mixing of their states. Barriers read from transistors can be far lower. Only pure Fe, Co and Ni have spin, and no charge density wave is looked for, though a contact's free top layer can relax into one. The sheet can shift one thin slab's work function by up to about 0.3 eV.", "definitions": "The electron barrier is the sheet's conduction edge less the Fermi level, and the hole barrier the Fermi level less its valence edge. The spacing is between the two facing planes of atoms. The work of separation parts the two without letting either relax.", "free_sheet": {"structure": "2H", "lattice_A": [3.539, 3.539], "ionisation_energy_eV": 5.079, "electron_affinity_eV": 3.703}, "values": {"electron_barrier_eV": 0.947, "hole_barrier_eV": 0.429, "work_function_of_slab_underside_eV": 4.773, "vacuum_level_change_on_adding_sheet_eV": -0.123, "rigid_work_of_separation_J_per_m2": 0.343, "spacing_between_outer_planes_A": 3.58}, "cells": [{"contact_thickness": "2 layers", "contact_strains": [0.0129, 0.0129], "area_A2": 97.61, "weight": 0.411, "values": {"electron_barrier_eV": 0.957, "hole_barrier_eV": 0.419, "work_function_of_slab_underside_eV": 4.805, "vacuum_level_change_on_adding_sheet_eV": -0.145, "rigid_work_of_separation_J_per_m2": 0.342, "spacing_between_outer_planes_A": 3.564}, "largest_force_eV_per_A": 0.008, "structure_from_learned_potential": {"cell_A": [[10.616, 0.0, 0.0], [-5.308, 9.194, 0.0], [0.0, 0.0, 31.838]], "symbols": ["Mo", "Te", "Te", "Mo", "Te", "Te", "Mo", "Te", "Te", "Mo", "Te", "Te", "Mo", "Te", "Te", "Mo", "Te", "Te", "Mo", "Te", "Te", "Mo", "Te", "Te", "Mo", "Te", "Te", "Te", "Te", "Te", "Te", "Te", "Te", "Te", "Pt", "Pt", "Pt", "Pt", "Pt", "Pt", "Pt", "Pt", "Pt", "Pt", "Pt", "Pt", "Pt", "Pt", "Te", "Te", "Te", "Te", "Te", "Te", "Te", "Te", "Te", "Te", "Te", "Te", "Te", "Te", "Pt", "Pt", "Pt", "Pt", "Pt", "Pt", "Pt", "Pt", "Pt", "Pt", "Pt", "Pt", "Pt", "Pt", "Te", "Te", "Te", "Te", "Te", "Te", "Te"], "positions_A": [[5.337, 2.472, 23.047], [5.341, 4.521, 24.831], [5.347, 4.506, 21.244], [3.574, 5.549, 23.036], [3.566, 7.586, 24.828], [3.568, 7.585, 21.217], [1.792, 8.597, 23.032], [1.8, 10.639, 24.83], [1.788, 10.632, 21.237], [8.867, 2.478, 23.03], [8.874, 4.519, 24.823], [8.875, 4.517, 21.219], [7.108, 5.544, 23.03], [7.095, 7.583, 24.827], [7.091, 7.592, 21.228], [5.327, 8.612, 23.03], [5.328, 10.65, 24.829], [5.332, 10.664, 21.232], [12.405, 2.487, 23.044], [12.414, 4.529, 24.829], [12.43, 4.532, 21.24], [10.64, 5.543, 23.028], [10.64, 7.58, 24.827], [10.629, 7.585, 21.229], [8.863, 8.603, 23.039], [8.868, 10.647, 24.838], [8.866, 10.654, 21.27], [-0.006, -0.008, 17.659], [3.796, 1.313, 17.621], [0.738, 3.933, 17.657], [-2.272, 6.57, 17.669], [7.58, 2.644, 17.66], [4.53, 5.271, 17.652], [1.523, 7.887, 17.664], [3.783, 7.45, 16.433], [-3.041, 8.749, 16.446], [-0.766, 2.182, 16.447], [6.815, 4.827, 16.455], [6.078, 0.88, 16.444], [3.019, 3.51, 16.448], [-0.001, 6.136, 16.456], [1.511, 1.753, 14.977], [5.301, 3.073, 14.98], [2.267, 5.698, 14.973], [-0.76, 8.325, 14.98], [-1.523, 4.384, 14.987], [6.059, 7.01, 14.971], [8.339, 0.444, 14.964], [-0.002, 0.006, 13.75], [3.788, 1.32, 13.758], [0.75, 3.944, 13.76], [-2.276, 6.573, 13.762], [7.577, 2.639, 13.759], [4.543, 5.258, 13.755], [1.51, 7.886, 13.753], [3.792, 7.443, 10.903], [-3.033, 8.756, 10.903], [-0.758, 2.189, 10.903], [6.825, 4.816, 10.903], [6.066, 0.876, 10.903], [3.033, 3.502, 10.903], [0.0, 6.129, 10.903], [2.275, 5.692, 9.676], [6.066, 7.005, 9.676], [8.341, 0.438, 9.676], [5.308, 3.065, 9.676], [-0.758, 8.318, 9.676], [1.517, 1.751, 9.676], [-1.517, 4.378, 9.676], [0.0, 0.0, 8.198], [3.792, 1.313, 8.198], [0.758, 3.94, 8.198], [-2.275, 6.567, 8.198], [7.583, 2.627, 8.198], [4.55, 5.254, 8.198], [1.517, 7.881, 8.198], [3.792, 7.443, 7.0], [-3.033, 8.756, 7.0], [-0.758, 2.189, 7.0], [6.825, 4.816, 7.0], [6.066, 0.876, 7.0], [3.033, 3.502, 7.0], [0.0, 6.129, 7.0]]}, "structure_after_dft": {"cell_A": [[10.616, 0.0, 0.0], [-5.308, 9.194, 0.0], [0.0, 0.0, 31.838]], "symbols": ["Mo", "Te", "Te", "Mo", "Te", "Te", "Mo", "Te", "Te", "Mo", "Te", "Te", "Mo", "Te", "Te", "Mo", "Te", "Te", "Mo", "Te", "Te", "Mo", "Te", "Te", "Mo", "Te", "Te", "Te", "Te", "Te", "Te", "Te", "Te", "Te", "Pt", "Pt", "Pt", "Pt", "Pt", "Pt", "Pt", "Pt", "Pt", "Pt", "Pt", "Pt", "Pt", "Pt", "Te", "Te", "Te", "Te", "Te", "Te", "Te", "Te", "Te", "Te", "Te", "Te", "Te", "Te", "Pt", "Pt", "Pt", "Pt", "Pt", "Pt", "Pt", "Pt", "Pt", "Pt", "Pt", "Pt", "Pt", "Pt", "Te", "Te", "Te", "Te", "Te", "Te", "Te"], "positions_A": [[5.338, 2.468, 22.972], [5.35, 4.52, 24.754], [5.349, 4.502, 21.171], [3.585, 5.546, 22.96], [3.568, 7.586, 24.752], [3.57, 7.584, 21.15], [1.791, 8.588, 22.955], [1.8, 10.634, 24.753], [1.784, 10.626, 21.167], [8.864, 2.476, 22.949], [8.875, 4.52, 24.741], [8.875, 4.516, 21.142], [7.112, 5.545, 22.947], [7.093, 7.585, 24.749], [7.089, 7.597, 21.156], [5.327, 8.618, 22.954], [5.324, 10.658, 24.752], [5.334, 10.666, 21.16], [12.405, 2.491, 22.969], [12.417, 4.536, 24.751], [12.435, 4.532, 21.167], [10.643, 5.54, 22.945], [10.635, 7.576, 24.749], [10.626, 7.586, 21.156], [8.862, 8.604, 22.962], [8.865, 10.649, 24.761], [8.863, 10.656, 21.197], [-0.006, -0.024, 17.605], [3.803, 1.307, 17.549], [0.734, 3.926, 17.606], [-2.268, 6.565, 17.626], [7.591, 2.647, 17.606], [4.519, 5.281, 17.593], [1.536, 7.892, 17.61], [3.783, 7.452, 16.358], [-3.039, 8.741, 16.399], [-0.76, 2.17, 16.398], [6.811, 4.83, 16.418], [6.091, 0.883, 16.392], [3.018, 3.509, 16.403], [0.006, 6.136, 16.421], [1.519, 1.744, 14.946], [5.301, 3.072, 14.953], [2.264, 5.688, 14.939], [-0.752, 8.323, 14.955], [-1.521, 4.38, 14.972], [6.065, 7.004, 14.935], [8.342, 0.445, 14.918], [0.005, 0.001, 13.718], [3.795, 1.314, 13.721], [0.745, 3.933, 13.735], [-2.266, 6.567, 13.74], [7.576, 2.645, 13.731], [4.544, 5.254, 13.724], [1.511, 7.878, 13.723], [3.792, 7.443, 10.999], [-3.033, 8.756, 10.999], [-0.758, 2.189, 10.999], [6.825, 4.816, 10.999], [6.066, 0.876, 10.999], [3.033, 3.502, 10.999], [0.0, 6.129, 10.999], [2.275, 5.692, 9.781], [6.066, 7.005, 9.781], [8.341, 0.438, 9.781], [5.308, 3.065, 9.781], [-0.758, 8.318, 9.781], [1.517, 1.751, 9.781], [-1.517, 4.378, 9.781], [0.0, 0.0, 8.331], [3.792, 1.313, 8.331], [0.758, 3.94, 8.331], [-2.275, 6.567, 8.331], [7.583, 2.627, 8.331], [4.55, 5.254, 8.331], [1.517, 7.881, 8.331], [3.792, 7.443, 7.122], [-3.033, 8.756, 7.122], [-0.758, 2.189, 7.122], [6.825, 4.816, 7.122], [6.066, 0.876, 7.122], [3.033, 3.502, 7.122], [0.0, 6.129, 7.122]]}}, {"contact_thickness": "2 layers", "contact_strains": [-0.009, -0.009], "area_A2": 173.52, "weight": 0.589, "values": {"electron_barrier_eV": 0.94, "hole_barrier_eV": 0.436, "work_function_of_slab_underside_eV": 4.75, "vacuum_level_change_on_adding_sheet_eV": -0.107, "rigid_work_of_separation_J_per_m2": 0.345, "spacing_between_outer_planes_A": 3.591}, "largest_force_eV_per_A": 0.007, "structure_from_learned_potential": {"cell_A": [[14.155, 0.0, 0.0], [-7.078, 12.259, 0.0], [0.0, 0.0, 32.227]], "symbols": ["Mo", "Te", "Te", "Mo", "Te", "Te", "Mo", "Te", "Te", "Mo", "Te", "Te", "Mo", "Te", "Te", "Mo", "Te", "Te", "Mo", "Te", "Te", "Mo", "Te", "Te", "Mo", "Te", "Te", "Mo", "Te", "Te", "Mo", "Te", "Te", "Mo", "Te", "Te", "Mo", "Te", "Te", "Mo", "Te", "Te", "Mo", "Te", "Te", "Mo", "Te", "Te", "Te", "Te", "Te", "Te", "Te", "Te", "Te", "Te", "Te", "Te", "Te", "Te", "Te", "Pt", "Pt", "Pt", "Pt", "Pt", "Pt", "Pt", "Pt", "Pt", "Pt", "Pt", "Pt", "Pt", "Pt", "Pt", "Pt", "Pt", "Pt", "Pt", "Pt", "Pt", "Pt", "Pt", "Pt", "Pt", "Pt", "Te", "Te", "Te", "Te", "Te", "Te", "Te", "Te", "Te", "Te", "Te", "Te", "Te", "Te", "Te", "Te", "Te", "Te", "Te", "Te", "Te", "Te", "Te", "Te", "Te", "Te", "Pt", "Pt", "Pt", "Pt", "Pt", "Pt", "Pt", "Pt", "Pt", "Pt", "Pt", "Pt", "Pt", "Pt", "Pt", "Pt", "Pt", "Pt", "Pt", "Pt", "Pt", "Pt", "Pt", "Pt", "Pt", "Pt", "Te", "Te", "Te", "Te", "Te", "Te", "Te", "Te", "Te", "Te", "Te", "Te", "Te"], "positions_A": [[8.38, 6.65, 23.386], [8.382, 8.683, 25.189], [8.364, 8.691, 21.588], [6.598, 9.703, 23.411], [6.616, 11.741, 25.221], [6.59, 11.746, 21.64], [4.837, 12.779, 23.447], [4.85, 14.833, 25.225], [4.855, 14.811, 21.647], [3.082, 15.855, 23.422], [3.077, 17.904, 25.193], [3.091, 17.884, 21.595], [11.926, 6.656, 23.391], [11.915, 8.694, 25.184], [11.918, 8.696, 21.576], [10.143, 9.709, 23.387], [10.155, 11.746, 25.19], [10.136, 11.749, 21.591], [8.377, 12.766, 23.413], [8.396, 14.818, 25.197], [8.378, 14.794, 21.606], [6.622, 15.842, 23.415], [6.617, 17.895, 25.19], [6.619, 17.874, 21.593], [15.455, 6.654, 23.386], [15.438, 8.689, 25.193], [15.446, 8.712, 21.597], [13.676, 9.725, 23.393], [13.671, 11.761, 25.196], [13.69, 11.78, 21.599], [11.91, 12.784, 23.389], [11.918, 14.826, 25.178], [11.927, 14.824, 21.579], [10.15, 15.842, 23.382], [10.147, 17.883, 25.174], [10.14, 17.883, 21.574], [18.986, 6.649, 23.382], [18.984, 8.678, 25.198], [18.967, 8.706, 21.608], [17.209, 9.72, 23.418], [17.21, 11.757, 25.227], [17.22, 11.777, 21.65], [15.448, 12.796, 23.423], [15.45, 14.842, 25.205], [15.481, 14.839, 21.62], [13.687, 15.856, 23.388], [13.684, 17.893, 25.177], [13.689, 17.897, 21.576], [0.019, 0.027, 17.981], [3.812, 0.951, 18.012], [1.08, 3.801, 18.008], [-1.652, 6.612, 17.999], [-4.342, 9.442, 17.998], [7.604, 1.864, 18.0], [4.898, 4.715, 18.028], [2.19, 7.539, 18.013], [-0.541, 10.352, 17.995], [11.408, 2.842, 17.976], [8.697, 5.661, 18.007], [6.018, 8.49, 18.004], [3.282, 11.3, 17.973], [5.47, 10.689, 16.723], [-4.884, 11.638, 16.717], [-0.551, 2.224, 16.726], [10.87, 5.044, 16.716], [8.185, 7.864, 16.72], [5.979, 0.294, 16.724], [3.261, 3.152, 16.743], [0.534, 5.99, 16.729], [-2.18, 8.801, 16.704], [9.787, 1.247, 16.722], [7.07, 4.079, 16.741], [4.37, 6.916, 16.743], [1.637, 9.728, 16.72], [1.631, 1.588, 15.23], [5.436, 2.511, 15.239], [2.723, 5.356, 15.242], [-0.0, 8.177, 15.21], [-2.722, 11.001, 15.206], [9.244, 3.456, 15.228], [6.542, 6.286, 15.237], [3.827, 9.116, 15.231], [1.083, 11.932, 15.222], [-1.099, 4.422, 15.223], [-3.81, 7.237, 15.204], [7.641, 10.065, 15.216], [11.979, 0.636, 15.228], [0.004, 0.011, 13.95], [3.805, 0.952, 13.947], [1.088, 3.79, 13.957], [-1.632, 6.61, 13.926], [-4.351, 9.434, 13.921], [7.613, 1.881, 13.954], [4.9, 4.717, 13.966], [2.189, 7.551, 13.951], [-0.544, 10.374, 13.927], [11.429, 2.836, 13.952], [8.709, 5.655, 13.943], [6.003, 8.486, 13.952], [3.272, 11.316, 13.953], [5.444, 10.687, 11.059], [-4.9, 11.63, 11.059], [-0.544, 2.2, 11.059], [10.889, 5.029, 11.059], [8.166, 7.858, 11.059], [5.989, 0.314, 11.059], [3.267, 3.143, 11.059], [0.544, 5.972, 11.059], [-2.178, 8.801, 11.059], [9.8, 1.257, 11.059], [7.078, 4.086, 11.059], [4.355, 6.915, 11.059], [1.633, 9.744, 11.059], [3.811, 9.116, 9.775], [7.622, 10.058, 9.775], [11.977, 0.629, 9.775], [9.255, 3.458, 9.775], [6.533, 6.286, 9.775], [-2.722, 11.001, 9.775], [1.633, 1.572, 9.775], [-1.089, 4.401, 9.775], [-3.811, 7.23, 9.775], [1.089, 11.944, 9.775], [5.444, 2.515, 9.775], [2.722, 5.344, 9.775], [0.0, 8.172, 9.775], [0.0, 0.0, 8.267], [3.811, 0.943, 8.267], [1.089, 3.772, 8.267], [-1.633, 6.601, 8.267], [-4.355, 9.43, 8.267], [7.622, 1.886, 8.267], [4.9, 4.715, 8.267], [2.178, 7.544, 8.267], [-0.544, 10.373, 8.267], [11.433, 2.829, 8.267], [8.711, 5.658, 8.267], [5.989, 8.487, 8.267], [3.267, 11.316, 8.267], [5.444, 10.687, 7.0], [-4.9, 11.63, 7.0], [-0.544, 2.2, 7.0], [10.889, 5.029, 7.0], [8.166, 7.858, 7.0], [5.989, 0.314, 7.0], [3.267, 3.143, 7.0], [0.544, 5.972, 7.0], [-2.178, 8.801, 7.0], [9.8, 1.257, 7.0], [7.078, 4.086, 7.0], [4.355, 6.915, 7.0], [1.633, 9.744, 7.0]]}, "structure_after_dft": {"cell_A": [[14.155, 0.0, 0.0], [-7.078, 12.259, 0.0], [0.0, 0.0, 32.227]], "symbols": ["Mo", "Te", "Te", "Mo", "Te", "Te", "Mo", "Te", "Te", "Mo", "Te", "Te", "Mo", "Te", "Te", "Mo", "Te", "Te", "Mo", "Te", "Te", "Mo", "Te", "Te", "Mo", "Te", "Te", "Mo", "Te", "Te", "Mo", "Te", "Te", "Mo", "Te", "Te", "Mo", "Te", "Te", "Mo", "Te", "Te", "Mo", "Te", "Te", "Mo", "Te", "Te", "Te", "Te", "Te", "Te", "Te", "Te", "Te", "Te", "Te", "Te", "Te", "Te", "Te", "Pt", "Pt", "Pt", "Pt", "Pt", "Pt", "Pt", "Pt", "Pt", "Pt", "Pt", "Pt", "Pt", "Pt", "Pt", "Pt", "Pt", "Pt", "Pt", "Pt", "Pt", "Pt", "Pt", "Pt", "Pt", "Pt", "Te", "Te", "Te", "Te", "Te", "Te", "Te", "Te", "Te", "Te", "Te", "Te", "Te", "Te", "Te", "Te", "Te", "Te", "Te", "Te", "Te", "Te", "Te", "Te", "Te", "Te", "Pt", "Pt", "Pt", "Pt", "Pt", "Pt", "Pt", "Pt", "Pt", "Pt", "Pt", "Pt", "Pt", "Pt", "Pt", "Pt", "Pt", "Pt", "Pt", "Pt", "Pt", "Pt", "Pt", "Pt", "Pt", "Pt", "Te", "Te", "Te", "Te", "Te", "Te", "Te", "Te", "Te", "Te", "Te", "Te", "Te"], "positions_A": [[8.386, 6.646, 23.316], [8.381, 8.678, 25.122], [8.363, 8.689, 21.526], [6.596, 9.696, 23.344], [6.615, 11.735, 25.153], [6.582, 11.742, 21.576], [4.839, 12.777, 23.384], [4.858, 14.836, 25.158], [4.86, 14.806, 21.582], [3.092, 15.854, 23.354], [3.083, 17.906, 25.125], [3.098, 17.882, 21.534], [11.934, 6.656, 23.323], [11.915, 8.697, 25.117], [11.918, 8.698, 21.516], [10.142, 9.704, 23.32], [10.153, 11.745, 25.121], [10.132, 11.743, 21.527], [8.374, 12.76, 23.343], [8.401, 14.816, 25.125], [8.375, 14.789, 21.538], [6.629, 15.841, 23.345], [6.624, 17.897, 25.121], [6.62, 17.874, 21.528], [15.458, 6.66, 23.313], [15.436, 8.694, 25.123], [15.444, 8.721, 21.532], [13.675, 9.732, 23.325], [13.666, 11.77, 25.127], [13.692, 11.783, 21.535], [11.907, 12.784, 23.316], [11.918, 14.83, 25.103], [11.926, 14.822, 21.51], [10.151, 15.841, 23.305], [10.147, 17.884, 25.1], [10.139, 17.888, 21.505], [18.988, 6.649, 23.307], [18.978, 8.676, 25.128], [18.964, 8.711, 21.542], [17.207, 9.726, 23.35], [17.205, 11.762, 25.16], [17.22, 11.785, 21.586], [15.447, 12.802, 23.355], [15.451, 14.85, 25.135], [15.489, 14.84, 21.552], [13.691, 15.855, 23.312], [13.683, 17.894, 25.104], [13.694, 17.897, 21.51], [0.026, 0.024, 17.923], [3.816, 0.94, 17.961], [1.074, 3.802, 17.958], [-1.658, 6.616, 17.946], [-4.335, 9.439, 17.946], [7.599, 1.854, 17.946], [4.899, 4.712, 17.986], [2.182, 7.533, 17.96], [-0.549, 10.339, 17.943], [11.402, 2.846, 17.917], [8.698, 5.666, 17.954], [6.026, 8.489, 17.952], [3.277, 11.288, 17.914], [5.47, 10.687, 16.691], [-4.881, 11.632, 16.675], [-0.553, 2.222, 16.694], [10.87, 5.048, 16.674], [8.188, 7.866, 16.678], [5.98, 0.286, 16.684], [3.26, 3.148, 16.72], [0.527, 5.988, 16.69], [-2.182, 8.799, 16.652], [9.786, 1.243, 16.691], [7.071, 4.077, 16.714], [4.369, 6.916, 16.72], [1.629, 9.723, 16.681], [1.627, 1.584, 15.206], [5.435, 2.507, 15.218], [2.723, 5.351, 15.223], [0.0, 8.173, 15.172], [-2.724, 10.999, 15.166], [9.244, 3.448, 15.201], [6.54, 6.281, 15.214], [3.826, 9.113, 15.207], [1.086, 11.93, 15.19], [-1.1, 4.412, 15.191], [-3.813, 7.23, 15.163], [7.634, 10.063, 15.184], [11.977, 0.631, 15.2], [-0.001, 0.009, 13.921], [3.8, 0.953, 13.924], [1.09, 3.786, 13.935], [-1.631, 6.602, 13.901], [-4.358, 9.43, 13.896], [7.608, 1.878, 13.93], [4.898, 4.712, 13.949], [2.193, 7.544, 13.928], [-0.544, 10.372, 13.902], [11.426, 2.828, 13.922], [8.703, 5.644, 13.92], [5.998, 8.478, 13.929], [3.273, 11.311, 13.923], [5.444, 10.687, 11.136], [-4.9, 11.63, 11.136], [-0.544, 2.2, 11.136], [10.889, 5.029, 11.136], [8.166, 7.858, 11.136], [5.989, 0.314, 11.136], [3.267, 3.143, 11.136], [0.544, 5.972, 11.136], [-2.178, 8.801, 11.136], [9.8, 1.257, 11.136], [7.078, 4.086, 11.136], [4.355, 6.915, 11.136], [1.633, 9.744, 11.136], [3.811, 9.116, 9.864], [7.622, 10.058, 9.864], [11.977, 0.629, 9.864], [9.255, 3.458, 9.864], [6.533, 6.286, 9.864], [-2.722, 11.001, 9.864], [1.633, 1.572, 9.864], [-1.089, 4.401, 9.864], [-3.811, 7.23, 9.864], [1.089, 11.944, 9.864], [5.444, 2.515, 9.864], [2.722, 5.344, 9.864], [0.0, 8.172, 9.864], [0.0, 0.0, 8.375], [3.811, 0.943, 8.375], [1.089, 3.772, 8.375], [-1.633, 6.601, 8.375], [-4.355, 9.43, 8.375], [7.622, 1.886, 8.375], [4.9, 4.715, 8.375], [2.178, 7.544, 8.375], [-0.544, 10.373, 8.375], [11.433, 2.829, 8.375], [8.711, 5.658, 8.375], [5.989, 8.487, 8.375], [3.267, 11.316, 8.375], [5.444, 10.687, 7.111], [-4.9, 11.63, 7.111], [-0.544, 2.2, 7.111], [10.889, 5.029, 7.111], [8.166, 7.858, 7.111], [5.989, 0.314, 7.111], [3.267, 3.143, 7.111], [0.544, 5.972, 7.111], [-2.178, 8.801, 7.111], [9.8, 1.257, 7.111], [7.078, 4.086, 7.111], [4.355, 6.915, 7.111], [1.633, 9.744, 7.111]]}}], "run_times": ["starting structure from the learned potential PET-MAD, 2 runs (83 to 152 atoms): 36 to 61 s each on 16 vCPUs (Intel Xeon).", "r²SCAN+rVV10 relaxation in our DFT code (83 atoms): 917 s on 16 vCPUs (AMD EPYC).", "r²SCAN+rVV10 single point in our DFT code, 2 runs (83 to 152 atoms): 314 to 475 s each on 60 vCPUs (AMD EPYC, Intel Xeon).", "r²SCAN+rVV10 single points on the whole and its two parts in our DFT code (83 atoms): 173 s on 16 vCPUs (AMD EPYC).", "r²SCAN+rVV10 relaxation in our DFT code (152 atoms): 1,774 s on 60 vCPUs (AMD EPYC).", "r²SCAN+rVV10 single points on the whole and its two parts in our DFT code (152 atoms): 417 s on 60 vCPUs (AMD EPYC)."]}